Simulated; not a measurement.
{"formula": "Cu2HgGeTe2Se2", "space_group": "C2", "property": "point defect", "of": {"defect": "Se on Te's site"}, "method": {"name": "r²SCAN+rVV10 supercell at one k-point, searched from several starting structures in PBEsol, corrected for its size, and set against HSE06's band edges", "program": "VASP 6.6.1, with our DFT code for the band edges and the permittivity, and pydefect 0.10.1 for the correction", "known_error": "This sort of defect wasn't checked systematically, but donors' levels deeper than 0.1 eV were 0.4 eV from measured ones on average, and anion vacancies' 0.6 eV; formation energies were 0.5 eV off for Schottky and Frenkel pairs, nearly all in halides, and a like calculation of neutral oxygen vacancies was 0.8 eV off; those tests had no host whose gap r²SCAN closes."}, "notes": ["An electron that might trap itself beside it wasn't sought. Only the nearest neighbours are listed, so longer bonds may be left out.", "The remaining notes are on the crystal's structure and ground state.", "r²SCAN+rVV10 puts Cu's and Ag's filled d levels too high, so such a compound's gap is typically 0.6 to 1.1 eV too narrow, and can close."], "caution": "Some of these results are doubtful; see the notes after them.", "structure": {"cell": {"a": 12.838, "b": 5.965, "c": 5.95, "beta": 116.75}, "sites": [["Cu", "4c", 0.2498, 0, 0.2773], ["Hg", "2a", 0, 0.5035, 0], ["Ge", "2b", 0, 0.0315, 0.5], ["Te", "4c", 0.1416, 0.7773, 0.8699], ["Se", "4c", 0.134, 0.2424, 0.3976]], "relaxed_in": "r²SCAN+rVV10", "starting_structure": "a calculated one from the Open Quantum Materials Database"}, "values": {"host_band_gap_eV": 0.42, "stable_charges": [0], "transition_levels": [], "formation_energy_with_fermi_level_at_valence_band_top_eV": {"0": 0.09}, "formation_energy_with_fermi_level_in_mid_gap_eV": 0.09}, "ground_state": {"method": "r²SCAN+rVV10", "program": "our DFT code", "energy_above_hull_meV_per_atom": 20, "magnetic_order": "none"}, "notes_on_the_results": {"notes": ["Charges from +2 to −2 were calculated, in a supercell of 48 atoms whose images lie 11.1 Å apart. There, at one mean-value k-point, away from Γ, VASP relaxed 16 defect structures with PBEsol, and then, with r²SCAN+rVV10, the best at each charge that the defect held. A relaxation stops, often at its first step in the second functional, once it is predicted to gain under 4 meV more in the first or 8 meV in the second, and that gain is counted. One that runs out of steps may have up to 50 meV left. The size correction (after Kumagai and Oba) uses a static permittivity of 16.2 to 19.0 by axis, from our DFT code's perturbation theory with r²SCAN. That functional gives this crystal next to no gap, so the permittivity is a rough one, from a coarse k-mesh that avoids the points of high symmetry.", "Aligned by the mean electrostatic potential, HSE06's valence-band top lies 0.41 eV below r²SCAN+rVV10's, and its conduction-band bottom 0.01 eV above r²SCAN+rVV10's, whose gap is 0.01 eV with the supercell's settings. Since its bands meet or nearly do, r²SCAN+rVV10's edges needn't be the same states as HSE06's, so whatever rests on them is rough. Spin–orbit coupling is left out, and may narrow that gap by up to a few tenths of an eV. Unless it is said below, a deep level stays put while those edges move, so its depth changes by that edge's shift.", "The defect is neutral at every Fermi level, with no level in the gap.", "At a charge of 0, it has 2 Cu at 2.41 Å, 1 Ge at 2.45 Å and 1 Hg at 2.71 Å, where Te had 2 Cu at 2.56 Å, 1 Ge at 2.62 Å and 1 Hg at 2.80 Å.", "These energies put the crystal 20 meV per atom above its competing phases of other formulas, which is within the functional's error, so it is taken as level with them, which narrows the chemical potentials' range or fixes them.", "With the Fermi level at the valence-band top, the formation energy is 2.18 eV at a charge of −2. By these runs that charge is never stable, and in a larger cell the defect may not keep it."]}, "run_times": {"this_property": ["Our DFT code, r²SCAN single point (8 atoms, 48 k-points): 11 s on 4 vCPUs (AMD EPYC).", "Our DFT code, r²SCAN single point (8 atoms, 432 k-points): 17 s on 16 vCPUs (AMD EPYC).", "Our DFT code, r²SCAN single point with band energies (8 atoms, 216 k-points, bands at 282 k-points): 35 s on 16 vCPUs (AMD EPYC).", "Our DFT code, r²SCAN single point with band energies, 3 runs (8 atoms): from 13 s (5×5×5 k-mesh, bands at 4 k-points) to 29 s (216 k-points, bands at 15 k-points) on 4 vCPUs (AMD EPYC), summing to 69 s.", "Our DFT code, HSE06 single point with band energies, 2 runs (8 atoms, 75 k-points): 2.3 min (bands at 2 k-points) and 2.4 min (bands at 5 k-points) on 16 vCPUs (AMD EPYC).", "Our DFT code, HSE06 single point (8 atoms, 75 k-points): 1.8 min on 16 vCPUs (AMD EPYC).", "Our DFT code, r²SCAN DFPT permittivity and Born charges with their ground state (8 atoms, 42 k-points): 3.1 min on 16 vCPUs (AMD EPYC).", "Our DFT code, r²SCAN DFPT Γ-point phonons with their ground state (8 atoms, 42 k-points): 14 min on 16 vCPUs (AMD EPYC).", "pydefect, finite-size charge corrections, 14 runs: 2 to 5 s each on 4 vCPUs (Intel Xeon), summing to 48 s.", "Its runs, timed or not, include those on the perfect crystal, and any on an element, but not those behind its hull of competing phases."]}}